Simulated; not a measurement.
{"formula": "Na2CoV2O4F6·2H2O", "space_group": "P2_1/c", "property": "orbital make-up of the electronic states", "method": {"name": "r²SCAN+U (U = 2.3 eV on Co and 1 eV on V), with Löwdin's projections of the states", "program": "our DFT code", "known_error": "In our tests on eleven compounds of Cr to Ni, VASP's U, which acts on other orbitals than our DFT code's, gave the d states 1 to 9 points more of the valence edge, in one made the lowest empty state another band's, and moved the d states' centre up by up to 0.4 eV and the anion's p down by up to 0.6 in the five where those were compared, while another choice of orbitals often changes a share by 10 to 60% of itself."}, "notes": ["Our DFT code projects the states on free atoms' orbitals, made orthogonal by Löwdin's method, and our own script averages over energy, so counts and shares are approximate.", "A shell's centre is the mean energy of the middle 80% of its filled states, over all its element's atoms, and its marks are the means around their 10% and 90% points. Its count includes its share of the bonds, so a formally empty shell has one too.", "What a shell has below the lowest energy that is counted, as in the 2s bands of N, O and F, is left out, so its count can be short.", "Energies are from the valence-band top, and states are counted down to −12 eV. A shell may have gaps between its marks, so its centre is a mean and needn't be a level. Weight in a distant band can pull a mark far out, and the centre too.", "The U lowers the filled states of the shell that it acts on and raises the empty ones, so these figures depend on its size.", "The shares of the highest filled and the lowest empty state are means over any states that are degenerate with them. Those within 0.3 eV can differ, since a flatter band nearby can outweigh that state.", "The rest of the states lies in shells that aren't named, such as most elements' outer s, or in no orbital, as between the atoms. Most metals' empty p shells aren't projected on, so their neighbours' counts and shares take in part of that weight.", "The remaining notes are on the crystal's structure and ground state.", "In our tests on oxides, the gap in r²SCAN with a U missed measured ones by 0.5 eV on average, and was about as often too wide as too narrow.", "r²SCAN+U can choose the wrong magnetic order, or give one to a crystal that really has none."], "caution": "The crystal's structure or ground state is in some doubt; see the notes after the results.", "structure": {"cell": {"a": 8.241, "b": 5.223, "c": 10.24, "beta": 90.12}, "sites": [["Na", "4e", 0.4605, 0.0455, 0.8361], ["Co", "2a", 0, 0, 0], ["V", "4e", 0.2891, 0.5296, 0.9931], ["O", "4e", 0.048, 0.5514, 0.7017], ["O", "4e", 0.1431, 0.1754, 0.516], ["O", "4e", 0.2026, 0.6972, 0.4501], ["H", "4e", 0.0148, 0.718, 0.7361], ["H", "4e", 0.1625, 0.5379, 0.725], ["F", "4e", 0.3372, 0.0715, 0.3185], ["F", "4e", 0.3303, 0.6244, 0.1643], ["F", "4e", 0.4746, 0.2238, 0.5308]], "relaxed_in": "r²SCAN+U (U = 2.3 eV on Co and 1 eV on V)", "starting_structure": "a calculated one from the Materials Project"}, "values": {"filled_shells": {"Co 3d": {"electrons_per_atom": 7.1, "centre_eV": -2.4, "lower_mark_eV": -5.3, "upper_mark_eV": -0.2}, "V 3d": {"electrons_per_atom": 2.8, "centre_eV": -4.09, "lower_mark_eV": -5.5, "upper_mark_eV": -1.7}, "O 2p": {"electrons_per_atom": 4.8, "centre_eV": -3.39, "lower_mark_eV": -6.8, "upper_mark_eV": -1.3}, "H 1s": {"electrons_per_atom": 0.3, "centre_eV": -7.66, "lower_mark_eV": -8.3, "upper_mark_eV": -5.1}, "F 2p": {"electrons_per_atom": 5.6, "centre_eV": -3.96, "lower_mark_eV": -5.4, "upper_mark_eV": -2.5}}, "shares_within_0.3_eV_of_the_valence_band_top_percent": {"Co 3d": 73, "O 2p": 18, "V 3d": 6, "F 2p": 2, "the rest": 1}, "shares_within_0.3_eV_of_the_conduction_band_bottom_percent": {"V 3d": 73, "O 2p": 15, "F 2p": 7, "Co 3d": 2, "H 1s": 1, "the rest": 3}, "shares_of_the_highest_filled_state_percent": {"Co 3d": 71, "O 2p": 23, "V 3d": 4, "F 2p": 2, "the rest": 1}, "shares_of_the_lowest_empty_state_percent": {"V 3d": 76, "O 2p": 13, "F 2p": 6, "H 1s": 2, "the rest": 3}, "other_spins_edge_below_the_valence_band_top_eV": 0.38, "other_spins_edge_above_the_conduction_band_bottom_eV": 0.02, "top_and_bottom_have_opposite_spins": true}, "ground_state": {"method": "r²SCAN+U", "program": "our DFT code", "energy_above_hull_meV_per_atom": 0, "magnetic_order": "ferromagnetic", "kind_of_order_is_decided_in_this_method": false}, "notes_on_the_results": {"notes": ["The remaining notes are on the crystal's structure and ground state.", "The magnetic order is undecided, since the lowest states are too close to rank with confidence.", "The electrons with a U may settle in several states, and this is the lowest that a search found in this cell."]}, "run_times": {"this_property": ["Our DFT code, r²SCAN+U single point with density of states (42 atoms, 45 k-points, 462-point k-mesh for the density of states, spin-polarised): 3.0 min on 16 vCPUs (AMD EPYC)."]}}